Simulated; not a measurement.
{"formula": "CuZn6Ga2", "space_group": "Immm", "property": "optical response and colour of a metal", "method": {"name": "r²SCAN", "program": "dft", "known_error": "In our tests on 21 metals, its reflectance near 633 nm missed the measured one by 4 percentage points in the median, but by 19 to 28 in copper, TiN and AuAl₂, and in an earlier test by 38 in VN."}, "notes": ["The spectrum is that of independent particles, without local fields or spin–orbit coupling. The free electrons' damping isn't calculated, but taken as 0.1 eV. The transitions between bands are smeared by 0.1 eV, and their lifetimes, which would smooth peaks and dips, are left out.", "A reflectance is a flat surface's at normal incidence, and the colour is that of its mirror reflection in daylight. They and ε are means over polarisations. The film is free-standing and has that mean ε, and the sunlight is AM1.5G. The sphere is far smaller than the wavelength, and a value for a range is a mean over photon energy. The dip is the lowest clear local minimum from 390 to 750 nm, and its place is only rough.", "The lowest plasmon is taken as the first energy at which ε₁ rises through zero with an ε₂ under 2, or under 5 if that zero is sharp. The strongest peak of energy loss can lie far higher. Over 8 eV ε₁ often grazes zero, so the plasmon can be many eV wide, and another zero could have counted. Its energy hasn't been tested against measurement."], "values": {"unscreened_plasma_energy_of_free_electrons_eV": 8.09, "least_unscreened_plasma_energy_over_polarisations_eV": 7.81, "polarisation_of_plasmon_and_onset": "none, as they are those of the mean ε", "lowest_plasmon_eV": 12.53, "interband_onset_eV": null, "reflectance_percent": {"450 nm": 72, "550 nm": 63, "633 nm": 74, "650 nm": 76}, "permittivity_at_633_nm": {"ε1": -15, "ε2": 13}, "dip_in_reflectance": {"wavelength_nm": 520, "reflectance_percent": 59}, "interband_ε2": {"0.5 eV": 98, "0.75 eV": 50, "1 eV": 32, "1.25 eV": 20, "1.5 eV": 13, "2 eV": 13, "3 eV": 12, "5 eV": 3.5}, "plasmonic_quality_−ε1/ε2_at_633_nm": 1.1, "colour_CIELAB": {"L*": 85, "a*": 9, "b*": -4, "C*": 10}, "sunlight_absorbed_by_an_opaque_piece_percent": 20, "daylight_through_a_10_nm_film_percent": 25, "width_of_hyperbolic_range_eV": 0.0, "absorption_of_a_small_sphere_in_water_um2_per_um3": {"400 to 700 nm": 11, "700 to 1350 nm": 1.7}, "mean_interband_ε2_from_800_to_2500_nm": 37}, "structure": {"cell": {"a": 4.107, "b": 5.899, "c": 12.312}, "sites": [["Cu", "2a", 0, 0, 0], ["Zn", "4h", 0, 0.2701, 0.5], ["Zn", "8l", 0, 0.2407, 0.1604], ["Ga", "4i", 0, 0, 0.3344]], "relaxed_in": "r²SCAN", "starting_structure": "a calculated one from the Alexandria database"}, "ground_state": {"method": "r²SCAN", "program": "dft", "energy_above_hull_meV_per_atom": 92, "magnetic_order": "none"}, "notes_on_the_results": {"notes": ["The free electrons' plasma energy is 8.09 eV (8.3 along a, 8.2 along b and 7.8 along c). With the transitions between bands, the lowest plasmon lies at 12.53 eV, where the mean ε₁ rises through zero and ε₂, with the free electrons' part, is 0.67.", "Up to 8 eV, the mean ε₂ of the transitions between bands has a local peak of 22 at 2.6 eV. It is already over 1 at 0.3 eV, the lowest energy that is looked at, so no onset is given. A clear window, in which it stays under 1 just above the plasmon, is looked for only where the plasmon lies under 5 eV.", "Between 0.5 and 5 eV, a small sphere of it in water absorbs with its most prominent peak at 2.32 eV, where its cross-section for each volume is 15 μm² per μm³ and ε is −6.1 + 14i for the polarisation that absorbs most. By 5 eV that cross-section has risen further, to 115. The sphere's plasmon needs ε₁ near −3.5 and a small ε₂."]}, "run_times": {"this_property": ["r²SCAN single point with independent-particle optics (9 atoms, 432 k-points, 105 bands, k·p interpolation between the k-points): 4.6 min on 4 vCPUs (Intel Xeon)."]}}